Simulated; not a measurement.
{"series": "A molecule breaks one of a surface atom's bonds (the etchant: HF; the proton's relay: NH₃; the atom's end groups: H; the atom's bonds to the solid: 3; the kind of bond: an end group's)", "what_changes": "the surface and its site", "about": "These values are gathered from the members' own records, and the series may have further members that aren't given here. A pair of members is compared in the methods that have both. The methods disagree on it if two put it in opposite orders, each by more than any stated margin, and it's otherwise too close to tell if one is within that margin. Signs are counted likewise. A percentage is null where the mean size is within the margin. Agreement between methods doesn't show that they're right.", "quantities": [{"quantity": "the adsorption energy, in eV", "methods_and_checks": ["Plane-wave PAW DFT on slabs in the DFT code, with no zero-point terms. A learned potential proposed the structures, r²SCAN+rVV10 converged them, and any other method is a single point on those. Where 17 saddles from the same search were set against experiments, mostly for small molecules on silicon and metals, r²SCAN+rVV10's energy from the gas was off by 0.38 eV on average (70% of their mean size), and too low in 16. Against seven measured activation energies of eliminations from silanes, halodisilanes and germanes in the gas, r²SCAN+rVV10 with zero-point terms was off by 0.18 eV on average (8%), and missed our mark on the changes between like reactions (0.28 eV off, or about 100% of their mean size). On those molecules ωB97M-V (7%) and CCSD(T) (5%) met our marks. The highest step of one atom's removal didn't predict the measured activation energies of eight whole etches of Si and SiO₂, and missed our mark. Three of those, all by halogens or their atoms, had a stage for which no path to a stable product was found, and the other five were off by 0.8 eV on average (about 80%). RPBE has no dispersion term, so can put a state that dispersion binds, as it does a large adsorbed molecule, far too high. The methods' agreement is therefore also counted without it. A value “on a cluster” is a hybrid's on the slab, corrected to the named method on a cluster that is cut from it, and so isn't independent of that hybrid's."], "members": [{"member": "Si(100)-(2×1), with one H on each dimer atom; site 1; (*Si)₂(*SiH)SiH; bond to H", "note": "Its own record lists a doubt. Its path starts with one bond already parted, for which no saddle was located.", "CCSD(T) on a cluster": -0.82, "HSE06-D3(BJ)": -0.87, "rev-vdW-DF2": -0.86, "RPBE": -0.26, "ωB97M-V": -0.88}, {"member": "Si(111), with one H on each top Si atom; site 1; (*Si)₃SiH; bond to H", "r²SCAN+rVV10": -0.86, "CCSD(T) on a cluster": -0.74, "HSE06-D3(BJ)": -0.82, "rev-vdW-DF2": -0.82, "RPBE": -0.36, "ωB97M-V": -0.79}]}, {"quantity": "the reaction energy, in eV", "methods_and_checks": ["Plane-wave PAW DFT on slabs in the DFT code, with no zero-point terms. A learned potential proposed the structures, r²SCAN+rVV10 converged them, and any other method is a single point on those. Where 17 saddles from the same search were set against experiments, mostly for small molecules on silicon and metals, r²SCAN+rVV10's energy from the gas was off by 0.38 eV on average (70% of their mean size), and too low in 16. Against seven measured activation energies of eliminations from silanes, halodisilanes and germanes in the gas, r²SCAN+rVV10 with zero-point terms was off by 0.18 eV on average (8%), and missed our mark on the changes between like reactions (0.28 eV off, or about 100% of their mean size). On those molecules ωB97M-V (7%) and CCSD(T) (5%) met our marks. The highest step of one atom's removal didn't predict the measured activation energies of eight whole etches of Si and SiO₂, and missed our mark. Three of those, all by halogens or their atoms, had a stage for which no path to a stable product was found, and the other five were off by 0.8 eV on average (about 80%). RPBE has no dispersion term, so can put a state that dispersion binds, as it does a large adsorbed molecule, far too high. The methods' agreement is therefore also counted without it. A value “on a cluster” is a hybrid's on the slab, corrected to the named method on a cluster that is cut from it, and so isn't independent of that hybrid's."], "members": [{"member": "Si(100)-(2×1), with one H on each dimer atom; site 1; (*Si)₂(*SiH)SiH; bond to H", "note": "Its own record lists a doubt.", "r²SCAN+rVV10": -1.02, "CCSD(T) on a cluster": -0.91, "HSE06-D3(BJ)": -0.85, "rev-vdW-DF2": -0.98, "RPBE": -0.85}, {"member": "Si(111), with one H on each top Si atom; site 1; (*Si)₃SiH; bond to H", "r²SCAN+rVV10": -1.02, "CCSD(T) on a cluster": -0.91, "HSE06-D3(BJ)": -0.84, "rev-vdW-DF2": -0.98, "RPBE": -0.85}]}]}